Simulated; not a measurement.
{"material": "amorphous Hf₀.₈Sr₀.₂O₁.₈ on 4H-SiC", "family": "amorphous insulators on GaN and silicon carbide", "design": {"channel": "4H-SiC", "host": "Hf", "guest": "Sr", "share": 0.2, "nitrogen": 0}, "what": "one cell of amorphous Hf₀.₈Sr₀.₂O₁.₈", "formula": "Hf28Sr7O63", "method": "Quenched from the melt with the learned potential PET-MAD, which also gave the vibrations, and relaxed with its cell in r²SCAN (our DFT code). The gap with vibrations is from one snapshot, so its difference from the gap at rest is noisy. A gap is at Γ. It passes over one filled level for every 20 anions, and up to as many empty ones that are spread over fewer than ten atoms. The optical permittivity is from r²SCAN in VASP.", "check_against_measurements": {"summary": "Barriers for holes were compared with 18 photoemission values from three groups, mostly of simple oxides on GaN. A change of insulator within one group's values was 0.63 eV off, against 1.03 eV for predicting no change, but among the metal oxides alone it was hardly better than predicting no change. Barriers for electrons failed the same check (1.6 eV off, no better than no change), and oxynitrides, the interface's own dipole and the other properties are unchecked.", "properties": {"barrier for holes": {"bar": "missed, with an error in a change of 0.63 eV, where 0.5 was allowed and predicting no change gives 1.03", "least_change_taken_as_resolved": "0.65 eV"}}, "failed": {"barrier for electrons": "an error in a change of 1.63 eV, against a bar of 0.50 and 1.60 for predicting no change"}}, "known_limit": "Against 12 measured cases on GaN and SiC, ten of this method's conduction edges were within about 0.8 eV, as often high as low. MgO's was about 3 eV too low, and that of an oxide of Al and Ti 1.5 eV too high. So a change in the barrier for electrons between insulators was no better than predicting none.", "caveats": ["By our own rule, a cell is partly crystallised if its cations' strongest Bragg peak is over half a perfect crystal's. Glassy ones have 0.15 to 0.4 of it, and some lie between.", "The hybrid's gaps of these glasses can miss those of real films by about 2 eV either way. Silica's is 9.9 eV against a measured 8.9 (Afanas'ev and Stesmans, 2000), and MgO's barriers on GaN are 2.3 eV for holes and 0.1 for electrons, against a measured 1.2 and 2.8 (Supardan and colleagues, 2019)."], "quench_ps": 13.8, "partly_crystallised": false, "density_g_cm3": 7.803, "optical_permittivity_zz": 3.693, "gap_ev": {"r2scan": 4.758, "hse06": 5.792, "dielectric_dependent_pbe0": 6.733, "dielectric_dependent_pbe0_with_vibrations": 6.403}, "cations": {"Hf": {"anions_around": 6.0, "median_bond_angstrom": 2.074}, "Sr": {"anions_around": 6.571, "median_bond_angstrom": 2.591}}, "largest_force_left_ev_angstrom": 0.045, "structure_from_learned_potential": {"lattice_angstrom": [[11.218, 0.0, 0.0], [0.0, 11.218, 0.0], [0.0, 0.0, 11.218]], "sites_fractional": [["O", 0.8371, 0.847, 0.4701], ["Sr", 0.431, 0.8964, 0.4223], ["O", 0.9809, 0.7085, 0.3454], ["O", 0.9581, 0.7179, 0.8655], ["Hf", 0.2291, 0.4487, 0.4894], ["Sr", 0.374, 0.4521, 0.7517], ["O", 0.5556, 0.5213, 0.1244], ["Hf", 0.1558, 0.891, 0.5996], ["O", 0.8646, 0.9682, 0.2641], ["O", 0.2683, 0.7711, 0.5082], ["Hf", 0.8126, 0.1296, 0.2227], ["O", 0.3933, 0.4938, 0.5135], ["O", 0.3774, 0.7467, 0.0303], ["O", 0.8803, 0.5701, 0.6724], ["O", 0.0335, 0.1708, 0.873], ["Hf", 0.0529, 0.5937, 0.7475], ["Hf", 0.1723, 0.7419, 0.3666], ["Hf", 0.9354, 0.324, 0.4161], ["O", 0.335, 0.5522, 0.1668], ["Hf", 0.4014, 0.3926, 0.0938], ["O", 0.0002, 0.4306, 0.8019], ["O", 0.7641, 0.3585, 0.0842], ["Sr", 0.0934, 0.2129, 0.6668], ["Hf", 0.1922, 0.1517, 0.9553], ["O", 0.6373, 0.1517, 0.955], ["O", 0.8946, 0.2858, 0.5866], ["O", 0.4657, 0.1465, 0.4249], ["O", 0.4706, 0.9824, 0.9317], ["O", 0.7726, 0.9933, 0.7671], ["Sr", 0.9743, 0.3641, 0.0123], ["O", 0.1609, 0.5602, 0.3618], ["O", 0.3659, 0.1979, 0.0407], ["Hf", 0.1519, 0.233, 0.2655], ["O", 0.5193, 0.6227, 0.6763], ["O", 0.15, 0.7798, 0.0752], ["O", 0.9804, 0.1525, 0.3383], ["O", 0.7295, 0.4856, 0.8495], ["O", 0.8077, 0.2606, 0.8359], ["O", 0.0619, 0.5531, 0.1004], ["Sr", 0.7715, 0.7775, 0.2618], ["Hf", 0.8616, 0.0936, 0.904], ["Hf", 0.2178, 0.6046, 0.0374], ["Hf", 0.9829, 0.5466, 0.2624], ["O", 0.2949, 0.1734, 0.8078], ["O", 0.5165, 0.1808, 0.7055], ["O", 0.9266, 0.5015, 0.4418], ["Sr", 0.4519, 0.8187, 0.7781], ["O", 0.6052, 0.434, 0.3898], ["Hf", 0.9442, 0.9936, 0.4287], ["Hf", 0.6762, 0.336, 0.9394], ["O", 0.292, 0.2969, 0.594], ["O", 0.5375, 0.2987, 0.1819], ["O", 0.1792, 0.6533, 0.8656], ["O", 0.7613, 0.94, 0.9975], ["O", 0.6589, 0.7378, 0.8557], ["O", 0.1995, 0.982, 0.9931], ["O", 0.4981, 0.3488, 0.9193], ["Hf", 0.4669, 0.1595, 0.8839], ["Hf", 0.8134, 0.8305, 0.8568], ["O", 0.1194, 0.3069, 0.4415], ["O", 0.7991, 0.7777, 0.6816], ["O", 0.3143, 0.3172, 0.2474], ["Hf", 0.7306, 0.9334, 0.6022], ["O", 0.7823, 0.0683, 0.497], ["O", 0.7787, 0.2842, 0.3248], ["O", 0.6425, 0.0803, 0.2029], ["O", 0.2933, 0.0089, 0.5789], ["Hf", 0.4757, 0.6732, 0.1792], ["Sr", 0.6568, 0.2534, 0.5131], ["O", 0.1302, 0.2422, 0.0919], ["O", 0.1731, 0.5083, 0.6425], ["O", 0.0994, 0.9001, 0.4102], ["O", 0.2053, 0.8695, 0.7694], ["O", 0.7117, 0.6478, 0.5221], ["Hf", 0.892, 0.6772, 0.5196], ["O", 0.257, 0.0929, 0.2719], ["Hf", 0.3868, 0.1544, 0.5889], ["O", 0.4378, 0.9894, 0.1764], ["Hf", 0.1015, 0.8315, 0.9077], ["O", 0.309, 0.791, 0.2593], ["O", 0.5603, 0.9092, 0.5965], ["O", 0.8055, 0.5579, 0.2292], ["O", 0.285, 0.4516, 0.9641], ["O", 0.9659, 0.9444, 0.8929], ["Hf", 0.5528, 0.5673, 0.4888], ["Hf", 0.3042, 0.8887, 0.1063], ["Hf", 0.8386, 0.3961, 0.7156], ["Hf", 0.4291, 0.1609, 0.244], ["O", 0.0443, 0.7284, 0.6088], ["Hf", 0.6913, 0.6194, 0.7203], ["O", 0.521, 0.6834, 0.3528], ["O", 0.8842, 0.1524, 0.0679], ["O", 0.0259, 0.0163, 0.595], ["O", 0.6804, 0.4367, 0.6318], ["Hf", 0.5989, 0.9732, 0.0645], ["O", 0.0041, 0.3692, 0.2489], ["Hf", 0.6778, 0.4246, 0.2287], ["O", 0.5932, 0.8065, 0.1389]]}, "structure_after_r2scan": {"lattice_angstrom": [[11.385, -0.176, 0.161], [-0.176, 11.308, 0.014], [0.161, 0.014, 10.946]], "sites_fractional": [["O", 0.8392, 0.8431, 0.4637], ["Sr", 0.4373, 0.9018, 0.4212], ["O", 0.9799, 0.7119, 0.3328], ["O", 0.9572, 0.7172, 0.8722], ["Hf", 0.2265, 0.4629, 0.4821], ["Sr", 0.3721, 0.4526, 0.7448], ["O", 0.556, 0.5204, 0.1262], ["Hf", 0.1548, 0.8872, 0.5907], ["O", 0.8758, 0.9692, 0.2546], ["O", 0.2625, 0.7753, 0.4871], ["Hf", 0.816, 0.1301, 0.2334], ["O", 0.3886, 0.5118, 0.5057], ["O", 0.3833, 0.7358, 0.009], ["O", 0.8829, 0.5664, 0.6742], ["O", 0.0343, 0.1647, 0.8662], ["Hf", 0.051, 0.5973, 0.7487], ["Hf", 0.1762, 0.7512, 0.3363], ["Hf", 0.93, 0.3312, 0.4174], ["O", 0.337, 0.5546, 0.1663], ["Hf", 0.4028, 0.3971, 0.0925], ["O", 0.0033, 0.4322, 0.8059], ["O", 0.7587, 0.3481, 0.0915], ["Sr", 0.0915, 0.2094, 0.6543], ["Hf", 0.1878, 0.1456, 0.9542], ["O", 0.6195, 0.1472, 0.9614], ["O", 0.898, 0.2815, 0.5912], ["O", 0.464, 0.1515, 0.4342], ["O", 0.4533, 0.9762, 0.9458], ["O", 0.7845, 0.9875, 0.7652], ["Sr", 0.9714, 0.3591, 0.0151], ["O", 0.157, 0.5718, 0.3538], ["O", 0.3505, 0.2033, 0.0349], ["Hf", 0.1445, 0.2428, 0.2687], ["O", 0.5273, 0.6108, 0.6812], ["O", 0.1675, 0.778, 0.0921], ["O", 0.9783, 0.1584, 0.3435], ["O", 0.739, 0.4795, 0.8623], ["O", 0.8066, 0.2538, 0.8438], ["O", 0.0654, 0.5528, 0.0919], ["Sr", 0.7677, 0.7853, 0.25], ["Hf", 0.8696, 0.0872, 0.9033], ["Hf", 0.2252, 0.604, 0.0326], ["Hf", 0.9782, 0.5518, 0.2545], ["O", 0.2924, 0.1662, 0.7981], ["O", 0.5123, 0.1774, 0.7055], ["O", 0.9237, 0.5057, 0.4391], ["Sr", 0.4731, 0.8012, 0.7934], ["O", 0.6014, 0.4318, 0.399], ["Hf", 0.9512, 0.9897, 0.4208], ["Hf", 0.6744, 0.3299, 0.9438], ["O", 0.2914, 0.3048, 0.5857], ["O", 0.5295, 0.2978, 0.183], ["O", 0.176, 0.6592, 0.866], ["O", 0.752, 0.9398, 0.9957], ["O", 0.6668, 0.7238, 0.8651], ["O", 0.2013, 0.9794, 0.0], ["O", 0.499, 0.3442, 0.9163], ["Hf", 0.458, 0.16, 0.8869], ["Hf", 0.8157, 0.8256, 0.8595], ["O", 0.1127, 0.322, 0.4429], ["O", 0.8021, 0.7722, 0.6822], ["O", 0.3063, 0.3282, 0.2452], ["Hf", 0.7369, 0.9264, 0.5992], ["O", 0.7845, 0.0622, 0.4892], ["O", 0.7765, 0.288, 0.3318], ["O", 0.6534, 0.07, 0.2202], ["O", 0.2925, 0.0066, 0.5748], ["Hf", 0.4757, 0.6757, 0.176], ["Sr", 0.6548, 0.2448, 0.5225], ["O", 0.1211, 0.2347, 0.0913], ["O", 0.1727, 0.5171, 0.6406], ["O", 0.1006, 0.8998, 0.3953], ["O", 0.1845, 0.8738, 0.7692], ["O", 0.717, 0.636, 0.5255], ["Hf", 0.8945, 0.6768, 0.5162], ["O", 0.2459, 0.1111, 0.3006], ["Hf", 0.3744, 0.1583, 0.5995], ["O", 0.4316, 0.0099, 0.1832], ["Hf", 0.099, 0.8296, 0.9203], ["O", 0.3364, 0.794, 0.2467], ["O", 0.5696, 0.8945, 0.5984], ["O", 0.8027, 0.5584, 0.224], ["O", 0.2923, 0.4548, 0.9589], ["O", 0.965, 0.938, 0.9141], ["Hf", 0.5536, 0.5733, 0.4862], ["Hf", 0.3298, 0.8905, 0.084], ["Hf", 0.8454, 0.3912, 0.7229], ["Hf", 0.4115, 0.1716, 0.2598], ["O", 0.0424, 0.7278, 0.6064], ["Hf", 0.6982, 0.6054, 0.7245], ["O", 0.5374, 0.6877, 0.3476], ["O", 0.8762, 0.1526, 0.0683], ["O", 0.0278, 0.0105, 0.5893], ["O", 0.6891, 0.4228, 0.6469], ["Hf", 0.5993, 0.9902, 0.0709], ["O", 0.0009, 0.3738, 0.2458], ["Hf", 0.6734, 0.4256, 0.2315], ["O", 0.5775, 0.8201, 0.134]]}, "run_times": ["r²SCAN and HSE06 on the channel's crystal in our DFT code (8 atoms): 8 s on 16 vCPUs (Intel Xeon).", "melt, quench and vibrations of the glass with PET-MAD, 6 runs (98 atoms): 1,876 to 2,606 s each on 4 vCPUs (AMD EPYC).", "r²SCAN relaxation of the glass in our DFT code, 6 runs (98 atoms): 123 to 429 s each on 16 vCPUs (AMD EPYC, Intel Xeon).", "levels of the glass in our DFT code, once with HSE06 and twice with dielectric-dependent PBE0, 6 runs (98 atoms): 647 to 1,351 s each on 16 vCPUs (AMD EPYC, Intel Xeon).", "melt and quench of the insulator on the channel with PET-MAD, 10 runs (278 atoms): 771 to 1,670 s each on 16 vCPUs (AMD EPYC, Intel Xeon).", "r²SCAN relaxation of the stack in our DFT code, 10 runs (374 atoms): 268 to 513 s each on 16 vCPUs (AMD EPYC, Intel Xeon)."]}